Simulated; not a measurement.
{"material": "amorphous Zn₃₈Sn₃₇In₂₅ oxide", "nominal_atomic_percent": {"In": 10.02, "O": 59.92, "Sn": 14.83, "Zn": 15.23}, "how_its_cells_were_made": "The learned potential PET-MAD-S 1.6 cooled 6 melts of about 100 atoms (starting temperature 3000 to 3700 K) at 67 to 81 K/ps, with its pressure corrected to DFT's, to 45% of their starting temperature, and then to 300 K in a few ps. VASP, in r²SCAN+rVV10 without spin, then relaxed each glass's atoms and volume at 0 K. Springs kept the hot anions from pairing. So fast a quench leaves more disorder than a real glass has, and the composition may really crystallise or unmix.", "cell": "Number 3 of 6. One cell's values scatter about the glass's.", "atoms_in_the_cell": {"In": 10, "O": 61, "Sn": 15, "Zn": 16}, "structure": {"method": "A learned potential's quench, last relaxed in r²SCAN+rVV10 by our DFT code.", "cubic_cell_side_angstrom": 10.74, "positions_angstrom": {"In": [[0.94, 8.74, 9.62], [3.05, 10.25, 2.61], [7.44, 10.08, 6.36], [4.28, 7.34, 10.72], [2.25, 6.24, 7.77], [6.85, 4.88, 9.46], [7.91, 2.95, 6.96], [8.79, 10.59, 9.38], [4.96, 7.7, 3.26], [9.73, 5.87, 8.44]], "O": [[7.05, 1.45, 2.16], [4.22, 1.76, 9.02], [2.74, 7.78, 9.28], [10.31, 9.62, 0.18], [2.35, 2.48, 6.98], [3.2, 4.68, 8.91], [4.46, 0.46, 1.09], [9.12, 8.93, 2.54], [6.47, 3.93, 0.54], [9.36, 4.48, 6.93], [4.33, 4.93, 6.39], [0.35, 7.38, 7.96], [3.89, 1.13, 3.69], [1.55, 2.23, 9.73], [9.82, 9.69, 5.36], [0.0, 10.24, 8.35], [4.77, 2.3, 5.93], [3.2, 8.43, 1.5], [4.08, 9.32, 4.28], [5.2, 9.07, 9.67], [2.72, 5.81, 0.75], [7.8, 0.97, 7.68], [7.14, 6.24, 7.14], [10.6, 2.1, 7.61], [1.1, 1.97, 4.74], [8.49, 3.46, 9.6], [6.1, 8.98, 2.11], [5.55, 6.48, 9.26], [1.45, 5.02, 6.27], [9.61, 1.39, 0.16], [2.48, 10.2, 6.88], [8.47, 6.23, 1.89], [2.5, 10.48, 9.48], [0.92, 9.74, 3.04], [0.13, 7.16, 0.17], [7.78, 9.02, 10.58], [0.49, 4.69, 9.16], [1.74, 0.94, 1.5], [6.94, 8.51, 5.01], [6.15, 3.42, 8.11], [9.28, 2.1, 5.44], [3.38, 6.31, 3.58], [7.04, 0.45, 4.59], [9.55, 6.94, 5.14], [6.98, 0.85, 10.24], [0.47, 6.66, 2.87], [0.55, 3.88, 1.28], [8.42, 3.64, 2.36], [7.23, 3.58, 5.01], [8.31, 8.95, 7.89], [2.54, 3.93, 3.61], [5.24, 6.16, 1.57], [8.32, 6.49, 9.79], [3.79, 7.7, 6.95], [6.38, 6.06, 3.95], [1.33, 7.65, 5.15], [3.39, 3.25, 0.81], [5.33, 3.77, 2.99], [10.72, 4.37, 4.16], [9.78, 1.22, 3.04], [5.36, 10.37, 7.12]], "Sn": [[10.49, 8.3, 3.97], [9.04, 7.79, 0.75], [1.58, 5.72, 4.38], [10.61, 0.17, 1.61], [3.11, 1.36, 10.7], [1.88, 4.23, 10.48], [6.87, 5.03, 2.22], [7.85, 2.4, 0.52], [8.06, 2.15, 3.82], [0.14, 3.4, 6.02], [4.1, 3.31, 7.64], [1.48, 0.93, 7.97], [3.88, 9.4, 8.19], [7.66, 6.69, 5.33], [3.74, 4.77, 2.21]], "Zn": [[6.01, 1.16, 8.55], [5.36, 4.02, 5.01], [6.07, 10.08, 0.51], [10.53, 0.61, 4.84], [10.16, 8.78, 7.02], [3.0, 2.32, 4.97], [7.39, 9.64, 3.33], [10.32, 2.86, 9.42], [5.15, 1.82, 2.41], [2.79, 8.76, 5.53], [4.94, 0.37, 5.22], [1.62, 7.32, 1.47], [0.95, 2.86, 2.91], [7.01, 7.94, 9.04], [5.2, 6.39, 7.27], [10.03, 5.01, 2.29]]}}, "density": {"method": "The volume that VASP's r²SCAN+rVV10 gave after the learned potential's quench.", "known_error": "It was 4% from the measured density (root mean square) in 45 oxide glasses and dense films.", "g_per_cm3": 6.64}, "thermal_conductivity": {"method": "Calculated by the harmonic theory of Allen and Feldman, in r²SCAN+rVV10 without spin, by our plane-wave PAW DFT code. That relaxed the cell's atoms again at its volume, to 0.003 eV/Å, and found its force constants by perturbation theory, at 500 eV and Γ. They were interpolated to 4×4×4 wavevectors, with the long-ranged forces of the Born charges. A mode's diffusivity sums its couplings to the others by the heat flux, and we gave that sum's delta function a Gaussian's standard deviation of 1 meV, which is four spacings of the lower half of the modes. The modes have Bose–Einstein statistics, and the structure is frozen at every temperature. Anharmonicity, the long free paths of sound waves, any electrons' heat and a film's interfaces are left out.", "known_error": "It usually reads low, and it failed its check on films. For about 55 bulk oxide glasses at room temperature, it gave a median 0.8 of the measured value, and 0.65 to 1.1 for eight in ten. About a quarter of those were measured as diffusivities, which we multiplied by our own heat capacities. For 19 oxide and nitride films the median was 0.8 too, but that range was 0.5 to 1.6, and it predicted the changes between one laboratory's films no better than assuming none. In–Zn and In–Ga–Zn oxides read 0.45 to 0.75, and no oxide of Hf or Zr could be checked. Other temperatures are nearly unchecked, and the cold values can be much lower still, as Si₃N₄'s was at 100 K.", "at_300_k_w_per_m_k": 0.874, "along_x_y_and_z_at_300_k_w_per_m_k": [0.887, 0.863, 0.871], "by_temperature_w_per_m_k": {"100 K": 0.476, "150 K": 0.635, "200 K": 0.746, "250 K": 0.822, "300 K": 0.874, "400 K": 0.937, "500 K": 0.97, "600 K": 0.99}}, "dielectric_response": {"method": "Perturbation theory in r²SCAN+rVV10 by our DFT code, on a shifted 2×2×2 mesh, with the ions' part from the harmonic modes at Γ. One soft mode can dominate that part in a cell.", "known_error": "These weren't themselves checked against measurements. In 356 oxide cells both constants were a median 2% above those of a method in VASP, whose static constant erred by about 25% against measured oxides. That one was 1.6 to 1.8 times too high for five of nine films with much La or Zr, and only 0.4 to 0.6 of the four highest measured constants, those of Nb₂O₅, SrTa₂O₆, LaLuO₃ and a bismuth borate.", "electronic_dielectric_constant": 4.45, "static_dielectric_constant": 17.6, "mean_born_charges_e": {"In": 3.36, "O": -2.12, "Sn": 4.06, "Zn": 2.19}}, "run_times": ["r²SCAN+rVV10 relaxation, perturbation theory with a field and Allen–Feldman sums in our DFT code (102 atoms): 724 s on 16 vCPUs (AMD EPYC)."]}